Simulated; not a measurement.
{"formula": "SrGa2As2", "space_group": "P2/m", "property": "point defect", "of": {"defect": "C on As's site", "site": ["As", "2n", 0.244, 0.5, 0.0236]}, "method": {"name": "r²SCAN supercell at one k-point, searched from several starting structures in PBEsol, corrected for its size, and set against HSE06's band edges", "program": "VASP 6.6.1, with our DFT code for the band edges and the permittivity, and pydefect 0.10.1 for the correction", "known_error": "Twenty-four acceptors' levels were 0.26 eV from measured ones on average, and mostly too deep; formation energies were 0.5 eV off for Schottky and Frenkel pairs, nearly all in halides, and a like calculation of neutral oxygen vacancies was 0.8 eV off."}, "notes": ["Only the nearest neighbours are listed, so longer bonds may be left out."], "caution": "Some of these results are doubtful; see the notes after them.", "values": {"host_band_gap_eV": 0.83, "stable_charges": [0, -1], "transition_levels": [{"charges": "0/-1", "above_valence_band_eV": 0.01, "below_conduction_band_eV": 0.81, "kind": "shallow acceptor"}], "formation_energy_with_fermi_level_at_valence_band_top_eV": {"0": 2.17, "-1": 2.19}, "formation_energy_with_fermi_level_in_mid_gap_eV": 1.77, "growth_for_these_energies": {"favours_the_defect": "most", "chemical_potentials_from_elements_at_0_K_eV": {"C": 0.0, "As": -0.9}, "in_equilibrium_with": ["elemental C", "solid SrGa₄ from the Materials Project", "solid Sr₃Ga₂As₄ from the Materials Project"]}}, "structure": {"cell": {"a": 9.621, "b": 4.056, "c": 12.559, "beta": 95.84}, "sites": [["Sr", "1a", 0, 0, 0], ["Sr", "1g", 0.5, 0, 0.5], ["Sr", "2n", 0.2011, 0.5, 0.2758], ["Ga", "2m", 0.1077, 0, 0.5633], ["Ga", "2m", 0.4, 0, 0.0533], ["Ga", "2n", 0.196, 0.5, 0.8238], ["Ga", "2n", 0.3932, 0.5, 0.7198], ["As", "2m", 0.0522, 0, 0.7576], ["As", "2m", 0.4504, 0, 0.2536], ["As", "2n", 0.244, 0.5, 0.0236], ["As", "2n", 0.2594, 0.5, 0.5343]], "relaxed_in": "r²SCAN", "starting_structure": "a calculated one from the Materials Project"}, "ground_state": {"method": "r²SCAN", "program": "our DFT code", "energy_above_hull_meV_per_atom": 0, "magnetic_order": "none"}, "notes_on_the_results": {"notes": ["Charges from +1 to −1 were calculated, in a supercell of 60 atoms whose images lie 9.6 Å apart. There, at one mean-value k-point, away from Γ, VASP relaxed eleven defect structures with PBEsol, and then, with r²SCAN, the best at each charge that the defect held. A relaxation stops, often at its first step in the second functional, once it is predicted to gain under 4 meV more in the first or 8 meV in the second, and that gain is counted. One that runs out of steps may have up to 50 meV left. The size correction (after Kumagai and Oba) uses a static permittivity of 16.7 to 18.6 by axis. Of three sites it is on the one that is lowest at a charge of −1, by 0.07 and 0.25 eV in PBEsol. Its other charges were started only there, and on another site its levels may differ. Of the four sites that As has, only three were calculated.", "Aligned by the mean electrostatic potential, HSE06's valence-band top lies 0.13 eV below r²SCAN's, and its conduction-band bottom 0.13 eV above r²SCAN's, whose gap is 0.57 eV with the supercell's settings. Unless it is said below, a deep level stays put while those edges move, so its depth changes by that edge's shift.", "The level (0/−1) is shallow: no deeper state of its hole was found by a search that began in PBEsol, and a hydrogen-like model with a calculated band mass of 0.34 free-electron masses binds it by roughly 0.015 eV.", "At a charge of −1, it has 3 Ga at 2.09 to 2.13 Å, where As had 3 Ga at 2.52 Å.", "With the Fermi level at the valence-band top, the formation energy is 3.03 eV at a charge of +1. By these runs that charge is never stable, and in a larger cell the defect may not keep it.", "The remaining notes are on the crystal's structure and ground state.", "At its size, the gap in r²SCAN is typically 20 to 40% too narrow, by our tests, and can be under half the real one."]}, "run_times": {"this_property": ["Our DFT code, r²SCAN single point (20 atoms, 24 k-points): 19 s on 4 vCPUs (Intel Xeon 6975P-C).", "Our DFT code, HSE06 single point with band energies (20 atoms, 36 k-points, bands at 2 k-points): 31 min on 32 vCPUs (AMD EPYC).", "Our DFT code, r²SCAN single point with band energies (20 atoms, 48 k-points, bands at 4 k-points): 12 s on 16 vCPUs (AMD EPYC).", "Our DFT code, r²SCAN DFPT Γ-point phonons, permittivity and Born charges with their ground state (20 atoms, 84 k-points, further k-points of its own for the field's response): 9.8 min on 16 vCPUs (AMD EPYC).", "pydefect, finite-size charge corrections, 12 runs: 2 s each on 4 vCPUs (Intel Xeon), summing to 24 s.", "Its runs, timed or not, include those on the perfect crystal, and any on an element, but not those behind its hull of competing phases."]}}